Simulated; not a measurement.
{"formula": "Rb3Am(PO4)2", "space_group": "P-3m1", "property": "magnetic ordering temperature, exchange couplings and magnons", "method": {"name": "r²SCAN fit to collinear orders' energies, with a classical Monte Carlo", "program": "The DFT code and UppASD 6.0.2", "known_error": "Our tests had too few crystals with such spins to give its error."}, "notes": ["These values belong to the calculated collinear order, which may well not be the real one, and another order would have others.", "The couplings are from the energies of collinear orders, with the relaxed crystal held. 6 runs were made, in cells of up to 28 atoms. The k-meshes have 45 to 50 points.", "The Curie–Weiss temperature is much rougher than an ordering temperature, and can have the wrong sign where couplings compete.", "With the same couplings, quantum spins S would have mean-field and Curie–Weiss temperatures (S + 1)/S times as large as these classical ones.", "The remaining notes are on the crystal's structure and ground state.", "Nearly all the compounds of Am from which the hull is built are copies of like elements' compounds, so a missing competing phase is likelier than usual.", "A partly filled 5f shell has several states in r²SCAN, and a calculation can end in one that is up to 0.1 eV per atom above the lowest, with another gap and another ranking of the magnetic orders. In our tests against measurement, r²SCAN bound trivalent americium too weakly, by about 0.8 eV for each Am atom, and tetravalent by 0.4. So it can make americium divalent where it really isn't.", "The ground state's moments on americium are the spins alone, without the orbital moments that spin–orbit coupling brings. In trivalent americium, the usual kind, the orbital moment cancels the spin, so americium may really have no moment.", "r²SCAN puts the filled 5f levels of americium too high and the empty ones too low, so the real gap may be much wider than r²SCAN's, as it was by 1.5 to 2 eV in our tests of three dioxides.", "With spin–orbit coupling a gap in r²SCAN is usually too narrow, so it needn't be nearer the real one than the gap without.", "r²SCAN can choose the wrong magnetic order, or give one to a crystal that really has none."], "caution": "Some of these results are doubtful; see the notes after them.", "values": {"neel_temperature_K": null}, "structure": {"cell": {"a": 5.843, "c": 7.995}, "sites": [["Rb", "1a", 0, 0, 0], ["Rb", "2d", "1/3", "2/3", 0.2634], ["Am", "1b", 0, 0, 0.5], ["P", "2d", "1/3", "2/3", 0.7362], ["O", "2d", "1/3", "2/3", 0.9249], ["O", "6i", 0.1893, 0.8107, 0.6674]], "relaxed_in": "r²SCAN", "starting_structure": "a guess, made by putting other elements into another crystal's structure, with its cell estimated from like compounds, by learned potentials and a fit to DFT's volumes"}, "ground_state": {"method": "r²SCAN", "program": "dft", "energy_above_hull_meV_per_atom": 0, "magnetic_order": "antiferromagnetic", "kind_of_order_is_decided_in_this_method": false}, "notes_on_the_results": {"notes": ["Because of the f moments of Am, none of the figures below is given as a value.", "They are fitted to E = −Σ J e·e over pairs of unit vectors, so a positive J favours parallel spins. There are 2 couplings, out to 8.0 Å, which take in those of longer bonds. Of the couplings, 1 is too small to tell from none, and taken as none. The fit misses the energies by 0.00 meV per spin, where those energies span 0.46 meV per spin. The spins are Am 6.0 μB, by the orders' net moments. Spin–orbit coupling is left out, and the functional describes the f moments of Am badly, so what follows may be far from the truth.", "The chief couplings in meV, each with the first atom's number of such neighbours and how their spins lie: Am–Am −0.11 (6 at 5.84 Å, 67% opposed).", "All of one atom's couplings add up to: Am +0.23 meV. In such a sum each counts as positive where it favours this order. In the model, parallel spins lie 0.46 meV per spin above this order, with the structure held.", "Cooled in UppASD, the model ends in a spiral or canted state, 0.06 meV per spin below this order. That gain is 33.3% of the cooled state's energy. In that state the Am–Am pairs at 5.84 Å that are parallel in this order have a mean cosine of −0.50, and the Am–Am pairs at 5.84 Å that are opposed in this order have a mean cosine of −0.50.", "In a classical Monte Carlo (UppASD) the cooled state orders at 0.41 K, against 1.3 K in mean field. That state isn't the collinear order that was calculated. In one direction its order has next to no stiffness, since its layers or chains are hardly coupled or since couplings cancel, and a lone layer or chain of such spins never quite orders. So the Monte Carlo's figure is only an estimate: the temperature at which the order spreads across the finite sample that was simulated, or across one of its layers. Whether and where the real crystal orders would depend on its anisotropy and on quantum fluctuations, which are left out. The Curie–Weiss temperature is −2.7 K for these classical spins.", "The remaining notes are on the crystal's structure and ground state.", "The magnetic order is undecided, since the lowest states are too close to rank with confidence.", "The gap depends on the order: in r²SCAN and on the same k-points, another state, with a net moment of 6.0 μB per formula unit, has a gap that is 0.09 eV narrower."]}, "run_times": {"this_property": ["r²SCAN single point, 6 runs (28 atoms, spin-polarised): from 21 s (50 k-points) to 1.7 min (45 k-points) on 16 vCPUs (Intel Xeon), summing to 5.4 min.", "UppASD, classical Heisenberg Monte Carlo temperature scan with the model's ground state (2 spins and 6 couplings per cell, supercells of some thousands of spins): 78 s on 16 vCPUs (AMD EPYC).", "Together these used 1.8 vCPU-hours."]}}